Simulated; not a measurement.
{"formula": "BeTe", "space_group": "F-43m", "property": "the electronic and static permittivities, Born charges and optical vibrations at Γ", "method": {"name": "the dielectric response, starting from the crystal as relaxed in LDA", "program": "our DFT code", "run_in": "LDA", "as_run": ["Our DFT code calculated the response to a field and the vibrations at Γ by perturbation theory in LDA, for the relaxed crystal. The k-mesh may be coarse for the vibrations. It wasn't refined further, since a small error in their forces would change the static permittivity by under 4%."], "by_quantity": ["birefringence: LDA, of the electrons alone, at long wavelengths; in size", "refractive index: LDA, of the electrons alone, at long wavelengths"], "in_general": "Perturbation theory gives the electronic permittivity and, except in most magnets, the Born charges. Where it can't take the ground state's functional, another stands in. Harmonic vibrations give the ions' part. Against measurements, r²SCAN's electronic permittivity was typically 5% off (HSE06's 2%), at worst 31% high or 66% low, and the top frequency 3%. Across 120 crystals, r²SCAN's static permittivity was typically 4% off below 20, and 21% above. Our DFT code gives the electrons' response and force constants. A repeat uses VASP. Our own scripts take slopes where runs give only forces or Berry phases, impose symmetry and sum rules, find the modes, and apply Gonze and Lee's formulas."}, "notes": ["Our DFT code calculated the response to a field and the vibrations at Γ by perturbation theory in LDA, for the relaxed crystal. The k-mesh may be coarse for the vibrations. It wasn't refined further, since a small error in their forces would change the static permittivity by under 4%."], "structure": {"cell": {"a": 5.556}, "sites": [["Be", "4a", 0, 0, 0], ["Te", "4c", 0.25, 0.25, 0.25]], "relaxed_in": "LDA", "starting_structure": "a calculated one from the Materials Project"}, "values": {"electronic_permittivity": 7.5, "static_permittivity": 8.4, "refractive_index": 2.738, "birefringence": 0, "lowest_optical_vibration_at_Γ_in_cm⁻¹": 481, "highest_vibration_at_Γ_without_the_longitudinal_shift_in_cm⁻¹": 481, "highest_vibration_at_Γ_with_the_longitudinal_shift_in_cm⁻¹": 510}, "notes_on_the_results": {"notes": ["Electronic permittivity ε∞, with the ions held: 7.50. Well below the gap and above the vibrations, the mean gives a refractive index of 2.738.", "Born charges in e, as means over directions: Be +1.25, Te −1.25.", "Static permittivity, with the ions free and the cell held: 8.42. The ions' part comes from the vibration at 481 cm⁻¹, whose kinetic energy is 93% Be.", "Optical vibrations at Γ, without the longitudinal shift, in cm⁻¹: 481* (×3). Those marked * are infrared-active. With the field that a long polar wave brings, the highest frequency in any direction is 510 cm⁻¹."]}, "run_times": {"this_calculation": ["Our DFT code, LDA DFPT Γ-point phonons, permittivity and Born charges with their ground state (2 atoms, 6×6×6 k-mesh, 6×6×6 k-mesh for the field's response in a reduced basis): 6 s on 4 vCPUs (Intel Xeon)."]}}